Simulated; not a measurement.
{"material": "amorphous SiO₂/largely crystalline HfO₂ with an oxide layer of Te, at 10.9×10¹⁴ cations/cm²", "family": "thinner and thicker dipole layers between amorphous silica and largely crystalline hafnia", "design": {"dopant": "Te", "codopant": null, "share": 50, "cations": 12}, "added_cations_1e14_per_cm2": {"Te": 10.88}, "method": "Learned potentials made this structure. NEP89 quenched the two films, and PET-MAD relaxed them, and then, with every mass set to 25 u, melted the middle of the stack at 5000 K, held it at 3200 K for 4.5 ps, cooled it to 1400 K in 9 ps and then to 100 K, and relaxed it. r²SCAN at 500 eV (PAW, Γ point, dipole correction) then relaxed it for up to 12 steps, towards 0.12 eV/Å. Atoms tagged 0 stayed where the potentials put them, and those tagged 2 moved as one body. The undoped stacks' and crystalline oxides' values were calculated beforehand in the DFT code, with the same PAW files. A threshold shift is the vacuum step of a blank, which is the same stack with a layer of HfO₂, less this stack's. The blank's layer has as many cations as this one. What HSE06 adds to the blank is taken from a blank with eight. No cell was tested for whether bonds still join the silica to the hafnia.", "check_against_measurements": "At this dose the method failed its check. With La, Al and Y, mean shifts from the blank were 0.37 V off, where predicting no shift gives 0.29, though the three came out in the measured order. From the stack with no layer, which wasn't the check's zero, they were 0.20 V off. The measured values were interpolated or scaled from other doses, and the other elements and quantities are unchecked at this one. No measured shift was compared for Te.", "limits": "There is no silicon channel, gate metal or fixed charge, and the layer was put at the interface by hand. The potentials have no explicit long-range electrostatics. PET-MAD's energies favour large dipoles more than r²SCAN's do, so it probably exaggerates differences between layers. The slab's free faces can set its gap. The melt's height is fixed by an assumed volume for each oxide, which the added thickness mostly repeats.", "note": "This is one small glass. Its step scatters from glass to glass by 0.6 to 1.2 V, depending on the layer, so only the mean of many is a prediction. A state's shares are as the DFT code divides it among the atoms, and another division would give other shares.", "zero_of_the_shifts": "The blank only adds HfO₂ to HfO₂, which should shift nothing, yet its vacuum step lies 0.41 ± 0.05 V from that of the stack with no layer, for an unknown cause. So the zero of these shifts is unsure by about that much, and those from the blank were mostly more negative than the measured ones.", "threshold_shift_of_all_cells_V": {"mean": -0.941, "standard_error": 0.08, "cells": 128, "mean_from_the_stack_with_no_layer": -0.531}, "r2SCAN": {"vacuum_step_hafnia_less_silica_eV": 0.079, "slab_gap_eV": 2.001, "highest_filled_state_shares": {"O": 0.95, "Si": 0.0, "Hf": 0.05, "Te": 0.0}, "lowest_empty_state_shares": {"O": 0.44, "Si": 0.01, "Hf": 0.01, "Te": 0.55}, "threshold_shift_V": -1.516, "largest_force_left_eV_per_angstrom": 0.278, "dopants": {"Te": {"effective_coordination_number": 3.44, "oxygen_bond_angstrom": 1.949, "share_of_its_oxygens_on_Si": 0.12, "share_of_its_oxygens_on_Hf": 0.58}}, "Si_O_Si_bridges": 46, "oxygens_on_one_Si": 4, "O_O_bonds": 0}, "structure_from_the_learned_potentials": {"cell_angstrom": [10.5, 10.5, 32.0], "elements": "O O O O Si O Si O O O O O Si O O Si Si Si O Si Si O O O Si O Si O O Si O O O Si O O O O O Si Si O O Si O O O O O Si Si O O O O O O Si Si O Si O O O Si Si O O Si O O Si O Hf Hf O O O O O O O O O O O O Hf O O Hf Hf O O O Hf Hf O O Hf O Hf Hf O Hf Hf Hf Hf O O Hf O Hf O O O O O O O O O O Hf O O O O Hf Hf Hf Hf O O O O Hf O Hf O O Hf O O O Te O Te O O Te O O O O O O Te Te O Te O O Te O Te O Te O O Te O O O O O Te O Te O", "tags": "010011110010000101000110111100010010000011101100100010111111000110101101212112222211122112221222111211121121112222121111211121222112122222212111111111111111111111111111111111111111", "positions_angstrom": [[7.958, 3.794, 7.768], [6.144, 8.321, 10.081], [5.118, 6.359, 5.468], [9.864, 5.05, 6.217], [3.014, 9.477, 9.728], [0.624, 3.031, 9.765], [3.136, 4.343, 11.067], [5.529, 9.076, 14.481], [9.252, 0.925, 7.919], [0.346, 1.408, 5.786], [4.451, 3.723, 11.767], [6.62, 9.999, 7.782], [1.799, 3.466, 8.73], [5.679, 4.941, 7.557], [5.818, 0.955, 5.609], [0.498, 7.977, 12.378], [1.825, 1.175, 6.464], [5.921, 7.755, 13.624], [1.164, 7.209, 6.675], [4.845, 2.131, 6.16], [5.746, 4.946, 5.924], [6.279, 3.625, 9.807], [8.414, 1.009, 12.899], [1.703, 10.051, 6.469], [0.516, 3.028, 11.357], [0.414, 9.435, 16.23], [6.826, 7.149, 10.993], [6.175, 5.686, 11.377], [5.318, 7.782, 7.798], [0.31, 5.913, 7.249], [3.46, 8.271, 6.123], [2.166, 9.398, 20.867], [8.858, 8.914, 8.948], [5.643, 9.071, 8.731], [3.384, 8.452, 10.906], [2.117, 8.838, 8.548], [7.311, 4.863, 5.459], [4.976, 3.59, 5.408], [1.847, 2.175, 7.752], [2.095, 8.552, 6.95], [9.402, 7.494, 9.568], [0.828, 9.57, 12.419], [8.075, 1.072, 10.3], [9.296, 1.217, 6.29], [9.43, 3.139, 11.641], [3.134, 3.746, 9.561], [4.357, 10.012, 9.049], [9.771, 6.56, 8.274], [8.183, 6.716, 10.275], [6.4, 3.652, 8.241], [5.002, 7.804, 6.198], [8.697, 2.614, 5.714], [10.46, 7.64, 10.853], [8.28, 0.032, 5.74], [10.367, 0.065, 10.181], [2.098, 6.058, 20.778], [3.336, 5.922, 10.956], [9.031, 0.094, 9.292], [8.199, 2.035, 11.662], [1.889, 7.201, 12.677], [6.719, 10.214, 6.145], [3.318, 1.574, 5.886], [5.481, 2.404, 7.67], [0.936, 1.633, 12.088], [0.977, 0.223, 11.305], [8.514, 4.124, 6.271], [2.358, 0.23, 10.483], [6.064, 8.851, 5.52], [5.98, 4.066, 11.309], [6.972, 7.934, 12.411], [1.253, 4.799, 7.981], [3.306, 7.213, 11.906], [6.277, 2.421, 24.769], [8.781, 9.527, 22.485], [7.741, 2.419, 26.161], [3.19, 2.359, 14.807], [10.213, 4.458, 22.831], [1.024, 5.921, 24.772], [1.024, 9.426, 24.768], [1.026, 2.424, 24.778], [8.999, 9.434, 24.571], [3.788, 7.675, 26.527], [7.279, 0.152, 22.654], [7.088, 2.511, 21.494], [2.395, 4.267, 22.566], [6.594, 4.167, 26.591], [3.751, 9.436, 24.572], [0.886, 0.473, 21.258], [5.958, 1.09, 19.156], [3.786, 4.173, 26.538], [5.164, 7.67, 25.062], [7.746, 5.918, 26.16], [10.042, 9.363, 20.841], [1.349, 7.674, 26.58], [9.002, 2.422, 24.579], [5.158, 0.672, 25.061], [5.921, 3.986, 21.263], [4.999, 9.324, 21.028], [1.455, 2.401, 21.24], [10.408, 0.674, 25.063], [2.324, 0.571, 22.719], [1.902, 10.07, 17.757], [3.518, 9.439, 22.465], [6.599, 7.669, 26.587], [3.471, 5.954, 22.433], [6.107, 0.833, 21.238], [7.746, 9.423, 26.157], [3.244, 2.391, 22.507], [10.179, 0.476, 22.875], [8.99, 1.312, 19.274], [2.496, 5.921, 26.157], [6.273, 9.421, 24.772], [2.495, 2.423, 26.166], [9.034, 4.173, 26.535], [4.933, 4.26, 22.973], [1.342, 0.671, 26.59], [3.102, 9.953, 15.83], [4.763, 0.731, 22.857], [4.985, 7.598, 22.837], [7.539, 5.302, 21.215], [9.033, 0.671, 26.536], [5.389, 8.97, 17.275], [4.84, 5.938, 20.888], [8.968, 5.984, 22.468], [6.591, 0.672, 26.586], [7.467, 9.738, 20.272], [3.784, 0.674, 26.534], [1.345, 4.175, 26.592], [10.411, 7.674, 25.059], [0.88, 4.37, 21.08], [0.923, 7.745, 21.16], [10.41, 4.171, 25.066], [10.176, 7.676, 22.883], [9.001, 5.924, 24.575], [9.038, 7.675, 26.528], [3.753, 5.919, 24.575], [2.495, 9.426, 26.156], [3.751, 2.426, 24.58], [5.158, 4.168, 25.066], [6.597, 6.686, 14.655], [6.275, 5.917, 24.775], [0.037, 2.516, 18.474], [6.544, 4.135, 19.121], [0.755, 6.7, 16.252], [5.769, 5.741, 16.973], [4.166, 8.42, 15.91], [4.475, 2.531, 20.946], [1.649, 6.618, 17.95], [10.071, 6.15, 20.761], [1.71, 4.055, 11.849], [2.928, 4.236, 14.769], [3.257, 4.637, 16.603], [0.974, 3.549, 15.035], [9.067, 3.748, 17.665], [2.397, 7.692, 22.697], [5.787, 3.216, 16.596], [8.686, 9.523, 14.607], [8.65, 10.038, 18.824], [8.059, 0.759, 14.814], [5.009, 4.518, 14.338], [5.382, 0.486, 17.522], [4.494, 7.222, 12.993], [9.572, 1.689, 15.381], [1.191, 1.649, 15.008], [1.223, 3.931, 19.044], [6.058, 7.649, 21.146], [1.297, 1.513, 16.895], [4.906, 4.238, 17.9], [3.62, 0.258, 18.34], [9.481, 3.586, 20.191], [9.806, 8.092, 15.567], [0.927, 0.65, 19.134], [10.104, 7.585, 13.69], [7.609, 7.725, 22.382], [6.948, 3.019, 12.103], [7.532, 0.007, 17.262], [6.522, 4.85, 15.359], [0.729, 7.967, 18.899], [8.467, 4.816, 19.178], [2.875, 8.077, 17.614]]}, "structure_after_r2SCAN": {"cell_angstrom": [10.5, 10.5, 32.0], "elements": "O O O O Si O Si O O O O O Si O O Si Si Si O Si Si O O O Si O Si O O Si O O O Si O O O O O Si Si O O Si O O O O O Si Si O O O O O O Si Si O Si O O O Si Si O O Si O O Si O Hf Hf O O O O O O O O O O O O Hf O O Hf Hf O O O Hf Hf O O Hf O Hf Hf O Hf Hf Hf Hf O O Hf O Hf O O O O O O O O O O Hf O O O O Hf Hf Hf Hf O O O O Hf O Hf O O Hf O O O Te O Te O O Te O O O O O O Te Te O Te O O Te O Te O Te O O Te O O O O O Te O Te O", "tags": "010011110010000101000110111100010010000011101100100010111111000110101101212112222211122112221222111211121121112222121111211121222112122222212111111111111111111111111111111111111111", "positions_angstrom": [[7.958, 3.794, 7.768], [6.144, 8.338, 10.097], [5.118, 6.359, 5.468], [9.864, 5.05, 6.217], [3.025, 9.451, 9.734], [0.61, 3.052, 9.747], [3.172, 4.248, 11.056], [5.294, 8.747, 14.636], [9.252, 0.925, 7.919], [0.346, 1.408, 5.786], [4.506, 3.649, 11.713], [6.62, 9.999, 7.782], [1.799, 3.466, 8.73], [5.679, 4.941, 7.557], [5.818, 0.955, 5.609], [0.414, 7.936, 12.309], [1.825, 1.175, 6.464], [5.723, 7.525, 13.67], [1.164, 7.209, 6.675], [4.845, 2.131, 6.16], [5.746, 4.946, 5.924], [6.346, 3.555, 9.796], [8.526, 1.147, 13.141], [1.703, 10.051, 6.469], [0.506, 2.995, 11.338], [0.047, 9.194, 16.041], [6.778, 7.135, 11.024], [6.144, 5.642, 11.309], [5.318, 7.782, 7.798], [0.31, 5.913, 7.249], [3.46, 8.271, 6.123], [1.356, 9.192, 20.47], [8.858, 8.914, 8.948], [5.643, 9.071, 8.731], [3.343, 8.349, 10.844], [2.117, 8.838, 8.548], [7.311, 4.863, 5.459], [4.976, 3.59, 5.408], [1.847, 2.175, 7.752], [2.095, 8.552, 6.95], [9.371, 7.489, 9.555], [0.769, 9.518, 12.372], [8.213, 1.022, 10.43], [9.296, 1.217, 6.29], [9.452, 3.184, 11.678], [3.153, 3.672, 9.54], [4.357, 10.012, 9.049], [9.771, 6.56, 8.274], [8.16, 6.749, 10.314], [6.4, 3.652, 8.241], [5.002, 7.804, 6.198], [8.697, 2.614, 5.714], [10.475, 7.614, 10.764], [8.28, 0.032, 5.74], [10.506, 0.004, 10.03], [1.306, 5.817, 20.396], [3.259, 5.83, 10.894], [9.075, 0.092, 9.314], [8.276, 2.014, 11.828], [1.774, 7.12, 12.617], [6.719, 10.214, 6.145], [3.318, 1.574, 5.886], [5.481, 2.404, 7.67], [0.871, 1.574, 12.022], [0.989, 0.168, 11.27], [8.514, 4.124, 6.271], [2.428, 0.189, 10.553], [6.064, 8.851, 5.52], [6.03, 4.014, 11.283], [6.816, 7.814, 12.503], [1.253, 4.799, 7.981], [3.188, 7.117, 11.843], [5.456, 2.205, 24.408], [7.995, 9.262, 22.162], [6.921, 2.202, 25.8], [2.485, 2.364, 14.511], [9.414, 4.226, 22.438], [0.203, 5.705, 24.411], [0.203, 9.209, 24.408], [0.206, 2.208, 24.417], [8.179, 9.218, 24.21], [2.967, 7.459, 26.167], [6.425, -0.238, 22.188], [6.305, 2.226, 21.279], [1.583, 4.033, 22.184], [5.773, 3.95, 26.23], [2.93, 9.219, 24.211], [0.072, 0.291, 20.889], [5.386, 1.028, 18.765], [2.965, 3.957, 26.177], [4.343, 7.453, 24.701], [6.925, 5.702, 25.799], [9.186, 9.134, 20.41], [0.528, 7.458, 26.22], [8.181, 2.206, 24.218], [4.337, 0.455, 24.7], [5.184, 3.723, 20.984], [4.199, 9.112, 20.657], [0.71, 2.17, 20.836], [9.587, 0.458, 24.702], [1.508, 0.35, 22.344], [1.349, 9.74, 17.639], [2.721, 9.228, 22.1], [5.778, 7.453, 26.226], [2.676, 5.706, 22.076], [5.306, 0.602, 20.841], [6.926, 9.207, 25.796], [2.465, 2.165, 22.14], [9.354, 0.245, 22.48], [8.33, 0.992, 19.052], [1.675, 5.705, 25.796], [5.452, 9.204, 24.411], [1.674, 2.206, 25.805], [8.213, 3.957, 26.174], [4.103, 4.018, 22.623], [0.521, 0.455, 26.229], [2.728, 9.554, 15.739], [3.955, 0.517, 22.478], [4.178, 7.387, 22.456], [6.778, 5.02, 20.895], [8.212, 0.454, 26.175], [4.91, 8.783, 17.336], [4.063, 5.674, 20.547], [8.191, 5.759, 22.106], [5.77, 0.455, 26.226], [6.624, 9.444, 19.717], [2.963, 0.458, 26.173], [0.525, 3.959, 26.232], [9.59, 7.458, 24.698], [0.068, 4.106, 20.684], [0.149, 7.504, 20.796], [9.589, 3.954, 24.706], [9.381, 7.476, 22.507], [8.18, 5.708, 24.214], [8.217, 7.459, 26.167], [2.933, 5.703, 24.214], [1.674, 9.21, 25.795], [2.93, 2.21, 24.219], [4.337, 3.951, 24.705], [6.277, 6.275, 14.566], [5.454, 5.701, 24.415], [-0.795, 2.206, 17.97], [5.782, 3.818, 18.871], [0.382, 6.488, 15.958], [5.097, 5.413, 16.82], [3.821, 8.068, 15.938], [3.716, 2.309, 20.563], [1.07, 6.322, 17.752], [9.284, 5.938, 20.386], [1.756, 3.942, 11.845], [2.088, 4.22, 14.683], [2.495, 4.504, 16.511], [0.25, 3.352, 15.069], [8.143, 3.486, 17.313], [1.6, 7.467, 22.304], [4.822, 2.914, 16.406], [8.349, 9.407, 14.544], [8.058, 9.71, 18.577], [7.656, 0.57, 15.041], [4.143, 4.56, 14.248], [4.659, 0.286, 17.272], [4.337, 7.094, 12.936], [9.184, 1.362, 15.882], [0.652, 1.478, 14.904], [0.348, 3.644, 18.611], [5.242, 7.428, 20.765], [1.07, 1.267, 16.71], [4.118, 3.979, 17.764], [3.037, 0.052, 18.232], [8.68, 3.336, 19.816], [9.433, 7.888, 15.353], [0.17, 0.374, 18.75], [9.897, 7.532, 13.505], [6.804, 7.474, 21.969], [6.979, 3.009, 12.126], [7.082, -0.058, 16.834], [5.727, 4.49, 15.189], [0.098, 7.749, 18.543], [7.666, 4.555, 18.831], [2.423, 7.702, 17.573]]}, "run_times": ["melt and quench of 2 cells with the learned potential PET-MAD, 64 runs (180 atoms): 2,871 to 10,060 s each on 4 vCPUs (AMD EPYC, Intel Xeon).", "r²SCAN relaxation, 128 runs (180 atoms): 181 to 1,734 s each on 16 vCPUs (AMD EPYC, Intel Xeon).", "HSE06 single point, 4 runs (180 atoms): 1,315 to 2,470 s each on 16 vCPUs (Intel Xeon)."]}